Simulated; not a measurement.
{"formula": "TlBa2(OH)7", "space_group": "C2/c", "property": "refractive index and optical absorption", "method": {"name": "r²SCAN by independent particles, moved to HSE06's gap, without excitons, local fields, phonons or spin–orbit coupling", "program": "dft", "known_error": "In our tests on 54 crystals with direct gaps over 1.2 eV, it missed the refractive index measured below the gap by 3% on average, while Abbe numbers were about a quarter too high, and absorption near the edge was often only half the measured."}, "notes": ["If p, d or f levels of Tl form a band edge, spin–orbit coupling mixes them, which can brighten a weak or forbidden transition, though not one that parity forbids, and can shrink the spread between polarisations.", "The remaining notes are on the crystal's structure and ground state.", "The gap in r²SCAN is typically 20 to 30% too narrow, by our tests."], "structure": {"cell": {"a": 11.915, "b": 6.512, "c": 10.591, "beta": 98.65}, "sites": [["Tl", "4c", 0.25, 0.25, 0], ["Ba", "8f", 0.1197, 0.1885, 0.6327], ["O", "4e", 0, 0.5099, 0.25], ["O", "8f", 0.0972, 0.051, 0.8986], ["O", "8f", 0.1678, 0.4539, 0.4575], ["O", "8f", 0.1894, 0.2081, 0.196], ["H", "4e", 0, 0.362, 0.25], ["H", "8f", 0.1073, 0.4834, 0.3855], ["H", "8f", 0.1322, 0.0603, 0.3577], ["H", "8f", 0.1385, 0.3222, 0.2023]], "relaxed_in": "r²SCAN", "starting_structure": "a calculated one from the Materials Project"}, "values": {"refractive_index_at_long_wavelengths": 1.72, "electronic_permittivity": 2.97, "refractive_index_at_589_nm": 1.75, "refractive_index_at_589_nm_by_polarisation": {"at 4° from a": 1.74, "nearly perpendicular to the ab plane": 1.75, "along b": 1.76}, "birefringence_at_long_wavelengths": 0.025, "birefringence_at_589_nm": 0.026, "abbe_number": 37, "onset_of_direct_absorption_at_1_per_μm_eV": 4.57, "onset_above_band_gap_eV": 0.46, "onset_of_direct_absorption_at_10_per_μm_eV": 5.19, "direct_absorption_at_589_nm_per_μm": 0, "efficiency_of_an_ideal_solar_cell_0.5_μm_thick_by_direct_absorption_percent": 0.0}, "ground_state": {"method": "r²SCAN", "program": "dft", "energy_above_hull_meV_per_atom": 0, "magnetic_order": "none"}, "notes_on_the_results": {"notes": ["Every transition is moved up by 1.02 eV, which makes the least direct gap 4.15 eV, as in HSE06. The band gap in HSE06 is 4.11 eV, and without phonons nothing is absorbed between the two.", "The transition across r²SCAN's least direct gap, at Γ, is forbidden or nearly so: its Kane energy 2|p|²/m is under 0.01 eV. The first transition at that point whose mean Kane energy is 1 eV or more lies 0.38 eV higher.", "Direct absorption that is under 1 per μm, but can still matter in a thick piece, begins at the least direct gap of 4.15 eV.", "Some polarisation reaches 1 per μm at 4.52 eV, and at 4.88 eV all of them do, a spread of 0.36 eV. The first polarisation lies along c and the last along b, 90° apart.", "Up to 11 eV, the mean ε₂, smoothed, has peaks of 3.2 at 7.1 eV and 2.5 at 10.2 eV.", "The onsets share the error of HSE06's gap. In our tests on crystals other than halides to which it gave 4 to 6 eV, HSE06 missed 14 measured band gaps by 0.4 eV on average, nearly always too narrow, and 28 edges of absorption by as much, either way."]}, "run_times": {"this_property": ["HSE06 single point with band energies (34 atoms, 18 k-points, bands at 4 k-points): 28 s on 16 vCPUs (AMD EPYC).", "r²SCAN single point with independent-particle optics, 2 runs (34 atoms, 50 k-points): 16 s (1 k-point for the optics, 71 empty bands) and 4.2 min (112 empty bands) on 16 vCPUs (AMD EPYC).", "Together these used 80 vCPU-minutes."]}}